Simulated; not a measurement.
{"formula": "CeSnOS2", "space_group": "P4/nmm", "property": "electric field gradients and quadrupole couplings", "method": {"name": "r²SCAN", "program": "dft", "known_error": "These runs use the DFT code's usual PAW data, as the ground state did."}, "notes": ["The gradients are for atoms at rest. Vzz is the tensor's principal value of largest size. A coupling is the size of eQVzz/h, for the isotope's tabulated quadrupole moment Q (Stone, IAEA, INDC(NDS)-0833, 2021). A site's number counts its element's sites in the structure's order.", "Spin–orbit coupling is left out, which can move the gradients at and beside Ce and Sn. In our tests it moved some heavy elements' by next to nothing, and Bi's in Bi₂Se₃ by over half.", "The gradients are those of the magnetic state, whose order, uneven filling of the orbitals or slight distortion can give a site a gradient or an asymmetry that the structure's symmetry forbids. Where it makes a site's atoms differ, the largest is given. An NQR line leaves out the hyperfine field of that order, which would split it.", "The remaining notes are on the crystal's structure and ground state.", "r²SCAN leaves the 4f electron of trivalent Ce at the Fermi level, which can make an insulator a metal. A partly filled 4f shell has several states in r²SCAN, and a calculation can end in one that is up to 0.1 eV per atom above the lowest.", "r²SCAN can give a metal moments that are too large, or that the real one lacks, and can choose the wrong order."], "caution": "Some of these results are doubtful; see the notes after them.", "values": {"sites": {"Ce": {"Vzz_1e21_V_per_m2": null}, "Sn": {"Vzz_1e21_V_per_m2": -6.54, "asymmetry": 0.0}, "O": {"Vzz_1e21_V_per_m2": 0.78, "asymmetry": 0.21, "Vzz_axis": "along c", "isotope": "17O", "quadrupole_coupling_size_MHz": 0.485, "highest_NQR_line_MHz": 0.144}, "S1": {"Vzz_1e21_V_per_m2": -11.4, "asymmetry": 0.01, "isotope": "33S", "quadrupole_coupling_size_MHz": 19.2, "highest_NQR_line_MHz": 9.6}, "S2": {"Vzz_1e21_V_per_m2": 6.65, "asymmetry": 0.05, "isotope": "33S", "quadrupole_coupling_size_MHz": 11.2, "highest_NQR_line_MHz": 5.58}}}, "structure": {"origin_choice": 2, "cell": {"a": 3.895, "c": 13.598}, "sites": [["Ce", "2c", 0.25, 0.25, 0.0945], ["Sn", "2c", 0.25, 0.25, 0.623], ["O", "2a", 0.75, 0.25, 0], ["S", "2c", 0.25, 0.25, 0.3894], ["S", "2c", 0.25, 0.25, 0.8101]], "relaxed_in": "r²SCAN", "starting_structure": "a calculated one, made by putting other elements into a structure from the Materials Project or the Crystallography Open Database and relaxing it with the learned potential PET-OMat"}, "ground_state": {"method": "r²SCAN", "program": "dft", "energy_above_hull_meV_per_atom": 10, "magnetic_order": "ferromagnetic", "kind_of_order_is_decided_in_this_method": false}, "notes_on_the_results": {"notes": ["In 10²¹ V/m², Vzz comes out as +9.05 (asymmetry 0.12) at Ce. That isn't given as a value, since the f shell may be partly filled, and this calculation can't be relied on for which of its orbitals are filled.", "At Sn, S1 and S2, a coarser mesh of k-points may change the gradient by up to a quarter, or by 0.04 × 10²¹ V/m² where it is small.", "The remaining notes are on the crystal's structure and ground state.", "The magnetic order is undecided, since the lowest states are too close to rank with confidence."]}, "run_times": {"this_property": ["r²SCAN single point with electric field gradients (10 atoms, 2,040 k-points, spin-polarised): 89 s on 16 vCPUs (Intel Xeon).", "r²SCAN single point with electric field gradients on a coarser k-mesh as a check, 3 runs (10 atoms, 864 k-points, spin-polarised): 3.0 to 6.6 min each on 4 vCPUs (Intel Xeon), summing to 15 min.", "r²SCAN search for the lowest filling of the orbitals with electric field gradients on a coarser k-mesh as a check (10 atoms, 864 k-points, spin-polarised): 23 min on 4 vCPUs (Intel Xeon).", "Together these used 2.9 vCPU-hours."]}}